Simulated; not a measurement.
{"formula": "TiCu9In2", "space_group": "R-3m", "property": "orbital make-up of the electronic states", "method": {"name": "r²SCAN, with Löwdin's projections of the states", "program": "our DFT code", "known_error": "In our tests on 61 crystals, our DFT code and VASP agreed within 0.05 eV on a centre and 1 point on a share nine times in ten, but another choice of orbitals often changes a share by 10 to 60% of itself, and typically moves a centre by 0.1 eV, or by 0.3 for an early metal's d and 0.7 for a metal's p."}, "notes": ["Our DFT code projects the states on free atoms' orbitals, made orthogonal by Löwdin's method, and our own script averages over energy, so counts and shares are approximate.", "A shell's centre is the mean energy of the middle 80% of its filled states, over all its element's atoms, and its marks are the means around their 10% and 90% points. Its count includes its share of the bonds, so a formally empty shell has one too.", "Energies are from the Fermi level, and states are counted down to −12 eV, or −17 for Ti 3d, In 5s and In 5p. A shell may have gaps between its marks, so its centre is a mean and needn't be a level. Weight in a distant band can pull a mark far out, and the centre too.", "Densities of states are of both spins, and are converged to about 5%, except beside narrow peaks and in dips. Those at the Fermi level are averaged over about 0.1 eV, so beside a steep edge they take in its tail.", "The rest of the states lies in shells that aren't named, such as most elements' outer s, or in no orbital, as between the atoms. Most metals' empty p shells aren't projected on, so their neighbours' counts and shares take in part of that weight.", "These states are calculated without spin–orbit coupling, which would split In 5p.", "The remaining notes are on the crystal's structure and ground state.", "r²SCAN can give a metal moments that are too large, or that the real one lacks, and can choose the wrong order."], "structure": {"cell": {"a": 4.885, "c": 24.05}, "sites": [["Ti", "3a", 0, 0, 0], ["Cu", "3b", 0, 0, 0.5], ["Cu", "6c", 0, 0, 0.3336], ["Cu", "18h", 0.1653, 0.8347, 0.2506], ["In", "6c", 0, 0, 0.1374]], "relaxed_in": "r²SCAN", "starting_structure": "a calculated one from the Alexandria database"}, "values": {"filled_shells": {"Ti 3d": {"electrons_per_atom": 2.9, "centre_eV": -1.49, "lower_mark_eV": -4.5, "upper_mark_eV": -0.1}, "Cu 3d": {"electrons_per_atom": 9.8, "centre_eV": -3.13, "lower_mark_eV": -4.5, "upper_mark_eV": -1.9}, "In 5s": {"electrons_per_atom": 1.2, "centre_eV": -5.95, "lower_mark_eV": -9.3, "upper_mark_eV": -1.2}, "In 5p": {"electrons_per_atom": 2.6, "centre_eV": -3.84, "lower_mark_eV": -7.7, "upper_mark_eV": -0.5}}, "states_at_the_fermi_level_per_eV_per_atom": 0.45, "mean_states_per_eV_per_atom_in_ranges_from_the_fermi_level": {"−1.5 to 0 eV": 0.47, "−0.3 to 0 eV": 0.53, "0 to 0.3 eV": 0.4, "0 to 1.5 eV": 0.48}, "shares_at_the_fermi_level_percent": {"Ti 3d": 32, "Cu 3d": 19, "In 5p": 17, "In 5s": 2, "the rest": 29}, "states_at_the_fermi_level_per_eV_per_atom_of_its_element": {"Ti 3d": 1.72, "Cu 3d": 0.12, "In 5s": 0.066, "In 5p": 0.46}}, "ground_state": {"method": "r²SCAN", "program": "our DFT code", "energy_above_hull_meV_per_atom": 77, "magnetic_order": "antiferromagnetic"}, "notes_on_the_results": {"notes": ["Within 1.5 eV of the Fermi level the density of states, per eV and atom and averaged over about 0.1 eV, is highest (0.63) at −0.40 eV. Within 1.5 eV of the Fermi level it is lowest (0.35) at −0.95 eV."]}, "run_times": {"this_property": ["Our DFT code, r²SCAN single point with density of states (24 atoms, 175 k-points, 1,008-point k-mesh for the density of states, spin-polarised): 7.4 min on 16 vCPUs (Intel Xeon)."]}}